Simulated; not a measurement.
{"formula": "Li4Ta3NbO12", "space_group": "R3", "property": "point defect", "of": {"defect": "Ta on Nb's site"}, "method": {"name": "r²SCAN supercell at one k-point, searched from several starting structures in PBEsol, relaxed in VASP, given its energies by single points in our DFT code, corrected for its size, and set against HSE06's band edges", "program": "VASP 6.6.1 for the supercells' structures, with our DFT code for their energies, our DFT code for the band edges and the permittivity, and pydefect 0.10.1 for the correction", "known_error": "This sort of defect wasn't checked systematically, but donors' levels deeper than 0.1 eV were 0.4 eV from measured ones on average, and anion vacancies' 0.6 eV, and localised holes were up to 0.8 eV too deep; formation energies were 0.5 eV off for Schottky and Frenkel pairs, nearly all in halides, and a like calculation of neutral oxygen vacancies was 0.8 eV off. All those tests but the oxygen vacancies' had VASP's energies for the supercells, and not our DFT code's. The cells weren't relaxed again in our DFT code, which would usually change the energies only slightly."}, "notes": ["Charges from +4 to −2 were calculated, in a supercell of 80 atoms whose images lie 10.3 Å apart. There, at one mean-value k-point, away from Γ, VASP relaxed 18 defect structures with PBEsol, and then, with r²SCAN, the best at each charge that the defect held. A relaxation stops, often at its first step in the second functional, once it is predicted to gain under 4 meV more in the first or 8 meV in the second, and that gain is counted. One that runs out of steps may have up to 50 meV left. The size correction (after Kumagai and Oba) uses a static permittivity of 32 to 41 by axis.", "Where Ta has a partly filled d or f shell, its levels are less sure, since r²SCAN misplaces such a shell.", "An electron that might trap itself beside it wasn't sought. Only the nearest neighbours are listed, so longer bonds may be left out. In such a compound of Nb and Ta, HSE06's gap may be too wide as well as too narrow, and the levels' depths err with it. The edges' error also passes into the formation energies of charged states, and of those with a shallow or localised carrier.", "The remaining notes are on the crystal's structure and ground state.", "In a wide-gap oxide of Ti, V, Nb, Ta, Mo or W, the gap in r²SCAN is typically 0 to 15% below the measured edge of absorption, by our tests."], "values": {"host_band_gap_eV": 5.18, "stable_charges": null, "transition_levels": [{"charges": "+3/+2", "above_valence_band_eV": null, "below_conduction_band_eV": null}, {"charges": "+2/+1", "above_valence_band_eV": null, "below_conduction_band_eV": null}, {"charges": "+1/0", "above_valence_band_eV": null, "below_conduction_band_eV": null}], "formation_energy_with_fermi_level_at_valence_band_top_eV": {"+3": null, "+2": null, "+1": null, "0": -0.05}, "formation_energy_with_fermi_level_in_mid_gap_eV": -0.05, "growth_for_these_energies": {"favours_the_defect": "most", "chemical_potentials_from_elements_at_0_K_eV": {"Ta": -2.0, "Nb": -1.26}, "in_equilibrium_with": ["solid LiTaO₃ from the Materials Project"]}, "unpaired_electrons": {"+3": null, "+2": 0, "+1": 1, "0": 0}}, "structure": {"cell": {"a": 5.136, "c": 27.638}, "sites": [["Li", "3a", 0, 0, 0], ["Li", "3a", 0, 0, 0.2489], ["Li", "3a", 0, 0, 0.4987], ["Li", "3a", 0, 0, 0.7482], ["Ta", "3a", 0, 0, 0.1405], ["Ta", "3a", 0, 0, 0.3905], ["Ta", "3a", 0, 0, 0.8904], ["Nb", "3a", 0, 0, 0.6402], ["O", "9b", 0.0459, 0.7025, 0.3567], ["O", "9b", 0.0469, 0.3439, 0.1067], ["O", "9b", 0.0469, 0.3436, 0.6066], ["O", "9b", 0.0471, 0.703, 0.8567]], "relaxed_in": "r²SCAN", "starting_structure": "an ordered model of a disordered alloy, made by putting other elements into a structure from the Materials Project or the Crystallography Open Database and relaxing it with the learned potential PET-OMat"}, "ground_state": {"method": "r²SCAN", "program": "our DFT code", "energy_above_hull_meV_per_atom": 1, "magnetic_order": "none"}, "notes_on_the_results": {"notes": ["Aligned by the mean electrostatic potential, HSE06's valence-band top lies 0.73 eV below r²SCAN's, and its conduction-band bottom 0.34 eV above r²SCAN's, whose gap is 4.12 eV with the supercell's settings. These values leave out spin–orbit coupling, which narrows the ground state's gap by 0.08 eV. Unless it is said below, a deep level stays put while those edges move, so its depth changes by that edge's shift.", "The formation energies and levels are from single points in our DFT code with r²SCAN, at the same k-point, on the structures that VASP relaxed: the perfect cell's and the defect's at charges of +4, +3, +2 and 0, and also as the trapped hole distorts it. The elements' energies are our DFT code's too, as the chemical potentials are. The structures, the spins, the orbitals that decide which states count and the relaxation that follows a capture are VASP's. So are r²SCAN's own gap and band edges above, and the energy by which the perfect crystal traps a carrier, which therefore compares only roughly with the energies here.", "At a charge of 0, it has 6 O at 1.92 to 2.07 Å, where Nb had 6 O at 1.90 to 2.09 Å. At a charge of +3, with one unpaired electron and 84% of the atoms' spin on two O, it has 6 O at 1.85 to 2.20 Å, where Nb had 6 O at 1.90 to 2.09 Å, and lies 0.6 Å off the site, and one O atom has moved 1.0 Å off its site. At a charge of +1 the defect has the localised hole. 74% of its orbital is on one O. The O's 2 bonds to Ta, of 1.92 to 2.07 Å, lengthen by between 0.13 and 0.20 Å, and its 2 bonds to Li, of 2.02 to 2.25 Å, change by between −0.01 and +0.28 Å.", "These energies put the crystal 1 meV per atom above its competing phases of other formulas, which is within the functional's error, so it is taken as level with them, which narrows the chemical potentials' range or fixes them.", "The closed shell at a charge of +2 came out unstable beside a stable open one, from whose structure it wasn't started. So a lower form or spin of it may have been missed, and its energy and levels aren't settled. A hole traps itself beside it by 0.81 eV, and in the perfect crystal by 0.77 eV, both by VASP, so the defect hardly binds it, and the energy and levels at a charge of +1 aren't counted.", "These numbers aren't settled, and are only for information. With the Fermi level at the valence-band top, the formation energy came out at −1.38 eV at a charge of +2 and −0.88 eV at +1. A localised carrier's energy is from an orbital of the distorted cell without it, and moves with its band edge from r²SCAN to HSE06.", "O₂ is taken as no richer than at 1000 K and 1 bar, and all else is at 0 K. With the Fermi level near enough to the valence-band top its energy may be below zero, and if so it would form until it had pushed the Fermi level back. When neutral it costs about nothing, so it mixes freely with the host.", "At one or more charges, the potentials at the distant atoms, on which the correction for the supercell's size is aligned, disagree among themselves. So that correction is unusually uncertain there, and the values that it's likeliest to spoil aren't given.", "With two or more holes, this defect may have a lower structure than the search found, since the atoms around it can then bond or move in more ways than were tried. So the values that this is likeliest to change aren't given, and the others are for the structures that were found."]}, "run_times": {"this_property": ["Our DFT code, r²SCAN single point, 7 runs: from 9 s (20 atoms, 49 k-points) to 76 s (80 atoms, 1 k-point, spin-polarised, charged cell) on 4 vCPUs, summing to 4.0 min.", "Our DFT code, HSE06 single point with band energies (20 atoms, 32 k-points, bands at 4 k-points): 54 s on 16 vCPUs (AMD EPYC).", "Our DFT code, r²SCAN single point with band energies, 2 runs (20 atoms, 108 k-points): 15 s (bands at 4 k-points) and 31 s (bands at 14 k-points) on 4 vCPUs.", "Our DFT code, r²SCAN DFPT Γ-point phonons, permittivity and Born charges with their ground state (20 atoms, 49 k-points, 49-point k-mesh for the density and further k-points of its own for the field's response): 32 s on 16 vCPUs (AMD EPYC).", "pydefect, finite-size charge corrections, 27 runs: 2 to 3 s each on 4 vCPUs, summing to 57 s.", "Its runs, timed or not, include those on the perfect crystal, and any on an element, but not those behind its hull of competing phases."]}}